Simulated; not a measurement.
{"formula": "Bi4As2Se3", "space_group": "P-3m1", "property": "surface energy and band edges", "of": {"face": "(0 0 0 1)", "termination": "Se, with Bi at 1.53 Å beneath it as cut"}, "method": {"name": "r²SCAN+rVV10 on a slab, with HSE06 for the band edges that are marked so", "program": "dft", "known_error": "In our tests on ten faces, ionisation energies were on average 0.4 eV off in HSE06 and 0.8 in r²SCAN, and up to 1.1 and 1.7 too low (MgO), and seven faces' affinities 0.3 and 0.4 eV off on average, and up to 0.9 and 1.2; the surface energy is untested."}, "notes": ["Layers, chains or molecules can stay where the learned potential left them, with forces under the limit, so the outer atoms' moves are unsure.", "The cut breaks no bond between nearest neighbours.", "The slab is bare and stoichiometric. A learned potential (PET-OMat) chose its cut and starting positions, from which r²SCAN+rVV10 relaxed it, with its middle held. A reconstruction may have been missed.", "The remaining notes are on the crystal's structure and ground state.", "Without spin–orbit coupling, the gap in r²SCAN+rVV10 of a compound of Pb, Bi or Po can be far wider than the real one, as it is in PbTe and Bi₂Te₃.", "With spin–orbit coupling a gap in r²SCAN+rVV10 is usually too narrow, so it needn't be nearer the real one than the gap without."], "caution": "Some of these results are doubtful; see the notes after them.", "values": {"surface_energy_J_per_m2": 0.16, "cleavage_energy_meV_per_A2": 19.8, "ionisation_energy_eV": 5.55, "electron_affinity_eV": 5.07, "ionisation_energy_hse06_eV": 5.65, "electron_affinity_hse06_eV": 5.04, "gap_at_face_eV": 0.49, "tensile_surface_stress_averaged_over_directions_N_per_m": 0.2, "outer_atoms_move_out_from_slab_middle_A": {"Se": 0.0}}, "structure": {"cell": {"a": 4.174, "c": 16.699}, "sites": [["Bi", "2c", 0, 0, 0.3271], ["Bi", "2d", "1/3", "2/3", 0.1155], ["As", "2d", "1/3", "2/3", 0.7899], ["Se", "1a", 0, 0, 0], ["Se", "2d", "1/3", "2/3", 0.4187]], "relaxed_in": "r²SCAN+rVV10", "starting_structure": "a calculated one from the Alexandria database", "slab": {"atoms": 18, "thickness_A": 33.4, "surface_cell": {"a": 4.17, "b": 4.17, "gamma": 120.0}}}, "ground_state": {"method": "r²SCAN+rVV10", "program": "dft", "energy_above_hull_meV_per_atom": 30, "magnetic_order": "none"}, "notes_on_the_results": {"notes": ["The values leave out spin–orbit coupling, which takes the crystal's gap from 0.49 to 0.00 eV, and can move both band edges. If it inverts the bands, the real face may have states that cross the gap.", "The remaining notes are on the crystal's structure and ground state.", "Spin–orbit coupling takes the ground state's density of states at the Fermi level from 0.00 to 0.03 per eV per atom."]}, "run_times": {"this_property": ["The learned potential PET-OMat, first guess at the structure, which DFT may not use (9 atoms): 9 s on 4 vCPUs (Intel Xeon).", "The learned potential PET-OMat, screening and relaxations of candidate slabs (at most 128 atoms, 14 faces): 4.7 min on 16 vCPUs (Intel Xeon).", "r²SCAN+rVV10 relaxation in a fixed cell (9 atoms, 36 k-points, cell with vacuum, 4 steps): 9 s on 16 vCPUs (Intel Xeon).", "r²SCAN+rVV10 single point, 2 runs (9 atoms): 6 s (49 k-points, cell with vacuum) and 7 s (147 k-points) on 4 vCPUs (Intel Xeon 6975P-C).", "r²SCAN+rVV10 relaxation in a fixed cell (18 atoms, 36 k-points, cell with vacuum, 2 steps): 10 s on 16 vCPUs (AMD EPYC).", "r²SCAN+rVV10 single point, 2 runs (cell with vacuum): 6 s (9 atoms, 16 k-points) and 20 s (18 atoms, 49 k-points) on 4 vCPUs (AMD EPYC).", "r²SCAN+rVV10 single point with band energies (18 atoms, 49 k-points, bands at 16 k-points, cell with vacuum): 11 s on 16 vCPUs (AMD EPYC).", "r²SCAN+rVV10 single point with band energies (9 atoms, 98 k-points, bands at 1 k-point): 8 s on 4 vCPUs (AMD EPYC).", "HSE06 single point with band energies (9 atoms, 98 k-points, bands at 4 k-points): 33 s on 16 vCPUs (AMD EPYC).", "HSE06 single point (9 atoms, 16 k-points, cell with vacuum): 14 s on 16 vCPUs (AMD EPYC).", "Together these used 99 vCPU-minutes."]}}